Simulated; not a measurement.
{"formula": "LiAsF6", "space_group": "R-3", "property": "Seebeck coefficient against doping and temperature", "of": {"carriers": "electrons"}, "method": {"name": "Boltzmann equation at a constant relaxation time, on HSE06's bands with spin–orbit coupling, as our own script fitted them to its levels and r²SCAN's", "program": "The DFT code and BoltzTraP2 26.3.1", "known_error": "In our only tests with gaps over 1 eV in r²SCAN, on three oxides and TiCoSb, whose gaps reach 2.2 eV, it fell short of all 14 measured coefficients, typically by a third."}, "notes": ["BoltzTraP2 interpolated the bands from 101 k-points that symmetry leaves distinct, and misses further points near the edges by about 1 meV.", "Each mass is that of one parabolic band with as many electrons and the same conductivity or Seebeck coefficient.", "The values without an axis are for grains of all orientations side by side.", "While one sign of carrier conducts, the coefficient depends on how the relaxation time changes with energy, and not on its length. The second set of values has scattering in proportion to the density of states, which in doped crystals missed measurements by more, nearly always falling short, and sometimes had the wrong sign.", "The highest power factor is sought among the dopings of 10¹⁷ to 10²¹ per cm³ that give the coefficient the carriers' own sign, and leave the Fermi level within 0.5 eV of the gap.", "Doping only moves the Fermi level in the static crystal's bands, which is crude at 10²¹ per cm³. Phonon drag and polarons are left out, and whether the crystal can be so doped or so heated isn't calculated.", "The remaining notes are on the crystal's structure and ground state.", "The gap of a halide in r²SCAN is typically 25 to 35% too narrow, by our tests."], "values": {"net_doping_per_cm3": [1e+18, 1e+19, 1e+20, 1e+21], "seebeck_coefficient_microvolt_per_K": {"300 K": [-506, -310, -133, -35], "600 K": [-598, -400, -210, -69], "900 K": [-653, -455, -261, -99]}, "seebeck_coefficient_with_scattering_by_density_of_states_microvolt_per_K": {"300 K": [-453, -259, -94, -12], "600 K": [-543, -346, -160, -28], "900 K": [-594, -396, -204, -45]}, "seebeck_coefficient_by_axis_microvolt_per_K": {"a": {"300 K": [-505, -309, -133, -34], "600 K": [-597, -399, -210, -68], "900 K": [-651, -453, -260, -97]}, "c": {"300 K": [-506, -311, -134, -36], "600 K": [-599, -402, -212, -72], "900 K": [-655, -457, -264, -103]}}, "conductivity_over_relaxation_time_1e18_per_ohm_m_s": {"300 K": [0.025, 0.25, 2.4, 19], "600 K": [0.023, 0.23, 2.2, 18], "900 K": [0.021, 0.21, 2.1, 17]}, "conductivity_over_relaxation_time_by_axis_1e18_per_ohm_m_s": {"a": {"300 K": [0.023, 0.23, 2.2, 18], "600 K": [0.022, 0.22, 2.1, 17], "900 K": [0.02, 0.2, 1.9, 16]}, "c": {"300 K": [0.027, 0.27, 2.7, 22], "600 K": [0.026, 0.26, 2.5, 21], "900 K": [0.024, 0.24, 2.4, 20]}}, "fermi_level_above_the_conduction_band_bottom_eV": {"300 K": [-0.09, -0.02, 0.06, 0.29], "600 K": [-0.23, -0.11, 0.03, 0.28], "900 K": [-0.4, -0.22, -0.03, 0.26]}, "conductivity_mass_in_electron_masses": {"300 K": [1.1, 1.1, 1.2, 1.5], "600 K": [1.2, 1.2, 1.3, 1.5], "900 K": [1.3, 1.3, 1.4, 1.6]}, "seebeck_mass_in_electron_masses": {"300 K": [1.1, 1.1, 1.1, 1.2], "600 K": [1.1, 1.1, 1.1, 1.2], "900 K": [1.1, 1.1, 1.2, 1.2]}, "highest_power_factor_over_relaxation_time_1e10_W_per_m_K2_s": {"300 K": 4.2, "600 K": 11, "900 K": 19}, "doping_at_that_power_factor_per_cm3": {"300 K": 1e+20, "600 K": 3e+20, "900 K": 4e+20}, "seebeck_coefficient_at_that_power_factor_microvolt_per_K": {"300 K": -136, "600 K": -141, "900 K": -148}, "gap_of_these_bands_eV": 8.37}, "structure": {"cell": {"a": 4.943, "c": 13.069}, "sites": [["Li", "3a", 0, 0, 0], ["As", "3b", 0, 0, 0.5], ["F", "18f", 0.0289, 0.4009, 0.2435]], "relaxed_in": "r²SCAN", "starting_structure": "a calculated one from the Materials Project"}, "ground_state": {"method": "r²SCAN", "program": "dft", "energy_above_hull_meV_per_atom": 0, "magnetic_order": "none"}, "notes_on_the_results": {"notes": ["The bands are r²SCAN's, corrected by a fit to HSE06's own levels at 62 k-points. Near the edges the fit misses a point that is left out of it by about 2 meV, on average.", "The bands have a gap of 8.37 eV, against a gap of 6.73 eV in r²SCAN with spin–orbit coupling.", "Within 0.3 eV of their bottom, the conduction bands have minima at Γ (one valley)."]}, "run_times": {"this_property": ["r²SCAN+SOC single point with band energies, 2 runs (8 atoms, 100 k-points): 7 s (bands at 74 k-points) and 7 s (bands at 51 k-points) on 16 vCPUs (AMD EPYC).", "r²SCAN+SOC single point with band energies, 2 runs (8 atoms, 100 k-points): 5 s (bands at 4 k-points) and 8 s (bands at 14 k-points) on 4 vCPUs (AMD EPYC).", "Gaussian-process model of a hybrid's correction to the bands, 3 runs: 2 s each on 4 vCPUs (AMD EPYC), summing to 6 s.", "HSE06+SOC single point with band energies, 2 runs (8 atoms, 4×4×4 k-mesh, light settings): 34 s (bands at 28 k-points) and 45 s (bands at 20 k-points) on 16 vCPUs (AMD EPYC).", "BoltzTraP2, band interpolation and Boltzmann transport (8 atoms, 10 bands, 101 irreducible k-points): 10 s on 4 vCPUs (AMD EPYC).", "BoltzTraP2, band interpolation and search for valleys (8 atoms, 10 bands, 101 irreducible k-points): 2 s on 4 vCPUs (AMD EPYC).", "Together these used 27 vCPU-minutes."]}}